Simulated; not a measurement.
{"formula": "Mg6RuGa2", "space_group": "P-62m", "property": "magnetic ground state among collinear orders", "method": {"name": "r²SCAN", "program": "dft", "known_error": "On metals with no moment on V to Ni or in an f shell in our tests, it told rightly whether a magnet has a net moment or is an antiferromagnet in 4 of 7, gave moments to 7 of 18 that have no magnetic order, and made weak magnets' moments several times too large. Its competing phases and elements may have used any of our builds. Put on one zero, their energies agreed within 0.13 meV per atom in nine of ten, but about one magnetic run in fifty ended in another state."}, "notes": ["The moments are spins alone, and a site's is that within a sphere whose radius is about 0.4 of its atom's shortest bond.", "The polarisation is averaged over about 0.1 eV.", "r²SCAN can give a metal moments that are too large, or that the real one lacks, and can choose the wrong order."], "caution": "Some of these results are doubtful; see the notes after them.", "structure": {"cell": {"a": 7.94, "c": 3.072}, "sites": [["Mg", "3f", 0.3633, 0, 0], ["Mg", "3g", 0.7178, 0, 0.5], ["Ru", "1a", 0, 0, 0], ["Ga", "2d", "1/3", "2/3", 0.5]], "relaxed_in": "r²SCAN", "starting_structure": "a calculated one from the Alexandria database"}, "values": {"magnetic_order": "ferromagnetic", "kind_of_order_is_decided_in_this_method": true, "net_moment_μB_per_formula_unit": 0.9, "magnetisation_T": 0.062, "site_moments_μB": {"Ru": 0.88}, "spin_polarisation_at_fermi_level_percent": 2, "list_of_orders": [{"order": "parallel spins", "energy_meV_per_magnetic_atom": 0}, {"order": "spins opposed in none of the Ru–Ru pairs at 3.07 Å and 2/3 at 7.94 Å", "energy_meV_per_magnetic_atom": 5.5}, {"order": "spins opposed in half of the Ru–Ru pairs at 3.07 Å and 2/3 at 7.94 Å", "energy_meV_per_magnetic_atom": 95}, {"order": "spins opposed in half of the Ru–Ru pairs at 3.07 Å and none at 7.94 Å", "energy_meV_per_magnetic_atom": 96}]}, "ground_state": {"method": "r²SCAN", "program": "dft", "energy_above_hull_meV_per_atom": 61}, "notes_on_the_results": {"notes": ["By their coarse meshes of k-points, the list's energies can be several meV off.", "This is the lowest state found from seven collinear starts. The list's distances and energies, per Ru, are from rougher runs with fewer k-points, on the structure relaxed from parallel spins. With the full k-points, and relaxed only where that promised a gain, the best other state lies 4.5 meV per Ru higher. The list leaves out the state without moments, which lies at +160.", "The ground state leaves out spin–orbit coupling, which is strong on Ru, and can change or remove the moments, and with them the order and any gap."]}}